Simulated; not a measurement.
{"formula": "La11Zn4In9", "space_group": "Cmmm", "property": "magnetic ground state among collinear orders", "method": {"name": "r²SCAN", "program": "dft", "known_error": "On metals with no moment on V to Ni or in an f shell in our tests, it told rightly whether a magnet has a net moment or is an antiferromagnet in 4 of 7, gave moments to 7 of 18 that have no magnetic order, and made weak magnets' moments several times too large. Its competing phases and elements may have used any of our builds. Put on one zero, their energies agreed within 0.13 meV per atom in nine of ten, but about one magnetic run in fifty ended in another state."}, "notes": ["The moments are spins alone, and a site's is that within a sphere whose radius is about 0.4 of its atom's shortest bond.", "A label such as La2 counts that element's sites, in the structure's order."], "caution": "Some of these results are doubtful; see the notes after them.", "structure": {"cell": {"a": 15.208, "b": 22.824, "c": 3.948}, "sites": [["La", "2a", 0, 0, 0], ["La", "4g", 0.3044, 0, 0], ["La", "4i", 0, 0.163, 0], ["La", "4i", 0, 0.3715, 0], ["La", "8p", 0.2353, 0.177, 0], ["Zn", "8q", 0.1541, 0.398, 0.5], ["In", "2c", 0.5, 0, 0.5], ["In", "8q", 0.1017, 0.2676, 0.5], ["In", "8q", 0.148, 0.0717, 0.5]], "relaxed_in": "r²SCAN", "starting_structure": "a calculated one from the Alexandria database"}, "values": {"magnetic_order": "ferromagnetic", "kind_of_order_is_decided_in_this_method": false, "net_moment_μB_per_formula_unit": 1.84, "magnetisation_T": 0.031, "site_moments_μB": {"La2": 0.13, "La4": 0.11, "Zn": 0.05}, "spin_polarisation_at_fermi_level_percent": -8, "list_of_orders": [{"order": "parallel spins", "energy_meV_per_magnetic_atom": 0}, {"order": "no moments", "energy_meV_per_magnetic_atom": 15.0}]}, "ground_state": {"method": "r²SCAN", "program": "dft", "energy_above_hull_meV_per_atom": 33}, "notes_on_the_results": {"notes": ["By their coarse meshes of k-points, the list's energies can be several meV off.", "The polarisation is averaged over about 0.1 eV, and is negative since it favours the minority spin.", "The magnetic order is undecided, since a rougher run with opposed spins, which are slight within the atomic spheres, ended near or below parallel spins and wasn't followed up. The values are for the lowest of the other states. DFT often gives a metal weak moments that the real one lacks, so this one's may not be real.", "No state is clearly lower than this one, of those found from seven collinear starts. The list's distances and energies, per magnetic atom, are from rougher runs with fewer k-points, on the structure relaxed from parallel spins. With the full k-points, and relaxed only where that promised a gain, the best other state lies 15.8 meV per magnetic atom higher. Most of the moment lies outside the spheres of the atoms that count as magnetic, so these energies aren't couplings between those atoms' spins. One rougher run, whose opposed spins are slight within the atomic spheres, ended 1.7 meV per magnetic atom above parallel spins, and isn't counted among the other states. So parallel spins may lead by less or not at all. The atoms that count as magnetic here are 4/11 of the La."]}}